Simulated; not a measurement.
{"material": "amorphous Tb₀.₈Si₀.₂O₁.₆ on GaN", "family": "amorphous insulators on GaN and silicon carbide", "design": {"channel": "GaN", "host": "Tb", "guest": "Si", "share": 0.2, "nitrogen": 0}, "what": "one periodic stack of amorphous Tb₀.₈Si₀.₂O₁.₆ and GaN(0001), with two interfaces", "formula": "Ga120Tb32H18N120O73Si8", "method": "Quenched from the melt with the learned potential PET-MAD, and partly relaxed in r²SCAN (our DFT code) with the channel's inner planes held. The barriers use this stack's line-up, HSE06 edges for the channel, and dielectric-dependent PBE0 edges for the vibrating glass. The channel is two mirrored halves, whose backs are capped with hydrogen and face each other across a gap.", "check_against_measurements": {"summary": "Barriers for holes were compared with 18 photoemission values from three groups, mostly of simple oxides on GaN. A change of insulator within one group's values was 0.63 eV off, against 1.03 eV for predicting no change, but among the metal oxides alone it was hardly better than predicting no change. Barriers for electrons failed the same check (1.6 eV off, no better than no change), and oxynitrides, the interface's own dipole and the other properties are unchecked.", "properties": {"barrier for holes": {"bar": "missed, with an error in a change of 0.63 eV, where 0.5 was allowed and predicting no change gives 1.03", "least_change_taken_as_resolved": "0.65 eV"}}, "failed": {"barrier for electrons": "an error in a change of 1.63 eV, against a bar of 0.50 and 1.60 for predicting no change"}}, "known_limit": "Against 12 measured cases on GaN and SiC, ten of this method's conduction edges were within about 0.8 eV, as often high as low. MgO's was about 3 eV too low, and that of an oxide of Al and Ti 1.5 eV too high. So a change in the barrier for electrons between insulators was no better than predicting none. Where our DFT code holds a lanthanide's 4f shell in the core, it uses pslibrary's PAW files with an added f projector. That projector was set by agreement with VASP, so a repeat in VASP isn't wholly independent.", "caveats": ["The learned potential treated Tb as Y. DFT has Tb with its 4f shell in the core, so the edges leave out any 4f levels.", "By our own rule, a cell is partly crystallised if its cations' strongest Bragg peak is over half a perfect crystal's. Glassy ones have 0.15 to 0.4 of it, and some lie between.", "The hybrid's gaps of these glasses can miss those of real films by about 2 eV either way. Silica's is 9.9 eV against a measured 8.9 (Afanas'ev and Stesmans, 2000), and MgO's barriers on GaN are 2.3 eV for holes and 0.1 for electrons, against a measured 1.2 and 2.8 (Supardan and colleagues, 2019)."], "quench_ps": 13.8, "partly_crystallised": false, "strongest_bragg_peak_of_the_cations": 0.31, "barriers_ev": {"electrons": 2.251, "holes": 0.638}, "r2scan_gap_at_one_k_point_ev": 2.074, "largest_force_left_ev_angstrom": 0.026, "structure_from_learned_potential": {"lattice_angstrom": [[9.567, 5.524, 0.0], [-9.567, 5.524, 0.0], [0.0, 0.0, 46.225]], "sites_fractional": [["Ga", 0.0029, 0.5012, 0.6102], ["Ga", 0.1667, 0.8341, 0.6071], ["Ga", 0.005, 0.0105, 0.6057], ["Ga", 0.1692, 0.3375, 0.6076], ["Ga", 0.3336, 0.6708, 0.6005], ["Ga", 0.3373, 0.1753, 0.6111], ["Ga", 0.5044, 0.5079, 0.6091], ["Ga", 0.6666, 0.842, 0.6041], ["Ga", 0.4997, 0.0051, 0.6085], ["Ga", 0.6698, 0.339, 0.6081], ["Ga", 0.8354, 0.6714, 0.6002], ["Ga", 0.8384, 0.1696, 0.6076], ["N", 0.1613, 0.6674, 0.5924], ["N", 0.3332, 0.0048, 0.5952], ["N", 0.1731, 0.1733, 0.5931], ["N", 0.3384, 0.5035, 0.5926], ["N", 0.5014, 0.8429, 0.5908], ["N", 0.5033, 0.3398, 0.5943], ["N", 0.6694, 0.6739, 0.5927], ["N", 0.8367, 0.0029, 0.5923], ["N", 0.6671, 0.1694, 0.5944], ["N", 0.8386, 0.505, 0.5936], ["N", 0.0019, 0.8395, 0.5927], ["N", 0.0032, 0.3391, 0.5931], ["Ga", 0.1638, 0.666, 0.5504], ["Ga", 0.3341, 0.0016, 0.5519], ["Ga", 0.1689, 0.1684, 0.5512], ["Ga", 0.3339, 0.4986, 0.5505], ["Ga", 0.5006, 0.8359, 0.5494], ["Ga", 0.4999, 0.3336, 0.552], ["Ga", 0.665, 0.6666, 0.55], ["Ga", 0.8344, 0.0011, 0.5503], ["Ga", 0.6665, 0.1665, 0.5517], ["Ga", 0.8343, 0.4985, 0.5506], ["Ga", 0.0017, 0.8356, 0.55], ["Ga", 0.0008, 0.3344, 0.5513], ["N", 0.0, 0.5, 0.537], ["N", 0.1667, 0.8333, 0.537], ["N", 0.0, 0.0, 0.537], ["N", 0.1667, 0.3333, 0.537], ["N", 0.3333, 0.6667, 0.537], ["N", 0.3333, 0.1667, 0.537], ["N", 0.5, 0.5, 0.537], ["N", 0.6667, 0.8333, 0.537], ["N", 0.5, 0.0, 0.537], ["N", 0.6667, 0.3333, 0.537], ["N", 0.8333, 0.6667, 0.537], ["N", 0.8333, 0.1667, 0.537], ["Ga", 0.0, 0.5, 0.4946], ["Ga", 0.1667, 0.8333, 0.4946], ["Ga", 0.0, 0.0, 0.4946], ["Ga", 0.1667, 0.3333, 0.4946], ["Ga", 0.3333, 0.6667, 0.4946], ["Ga", 0.3333, 0.1667, 0.4946], ["Ga", 0.5, 0.5, 0.4946], ["Ga", 0.6667, 0.8333, 0.4946], ["Ga", 0.5, 0.0, 0.4946], ["Ga", 0.6667, 0.3333, 0.4946], ["Ga", 0.8333, 0.6667, 0.4946], ["Ga", 0.8333, 0.1667, 0.4946], ["N", 0.1667, 0.6667, 0.4808], ["N", 0.3333, 1.0, 0.4808], ["N", 0.1667, 0.1667, 0.4808], ["N", 0.3333, 0.5, 0.4808], ["N", 0.5, 0.8333, 0.4808], ["N", 0.5, 0.3333, 0.4808], ["N", 0.6667, 0.6667, 0.4808], ["N", 0.8333, 1.0, 0.4808], ["N", 0.6667, 0.1667, 0.4808], ["N", 0.8333, 0.5, 0.4808], ["N", 0.0, 0.8333, 0.4808], ["N", 1.0, 0.3333, 0.4808], ["Ga", 0.1667, 0.6667, 0.4384], ["Ga", 0.3333, 1.0, 0.4384], ["Ga", 0.1667, 0.1667, 0.4384], ["Ga", 0.3333, 0.5, 0.4384], ["Ga", 0.5, 0.8333, 0.4384], ["Ga", 0.5, 0.3333, 0.4384], ["Ga", 0.6667, 0.6667, 0.4384], ["Ga", 0.8333, 1.0, 0.4384], ["Ga", 0.6667, 0.1667, 0.4384], ["Ga", 0.8333, 0.5, 0.4384], ["Ga", 0.0, 0.8333, 0.4384], ["Ga", 1.0, 0.3333, 0.4384], ["N", 0.0, 0.5, 0.4246], ["N", 0.1667, 0.8333, 0.4246], ["N", 0.0, 0.0, 0.4246], ["N", 0.1667, 0.3333, 0.4246], ["N", 0.3333, 0.6667, 0.4246], ["N", 0.3333, 0.1667, 0.4246], ["N", 0.5, 0.5, 0.4246], ["N", 0.6667, 0.8333, 0.4246], ["N", 0.5, 0.0, 0.4246], ["N", 0.6667, 0.3333, 0.4246], ["N", 0.8333, 0.6667, 0.4246], ["N", 0.8333, 0.1667, 0.4246], ["Ga", 0.0, 0.5, 0.3822], ["Ga", 0.1667, 0.8333, 0.3822], ["Ga", 0.0, 0.0, 0.3822], ["Ga", 0.1667, 0.3333, 0.3822], ["Ga", 0.3333, 0.6667, 0.3822], ["Ga", 0.3333, 0.1667, 0.3822], ["Ga", 0.5, 0.5, 0.3822], ["Ga", 0.6667, 0.8333, 0.3822], ["Ga", 0.5, 0.0, 0.3822], ["Ga", 0.6667, 0.3333, 0.3822], ["Ga", 0.8333, 0.6667, 0.3822], ["Ga", 0.8333, 0.1667, 0.3822], ["N", 0.1667, 0.6667, 0.3684], ["N", 0.3333, 1.0, 0.3684], ["N", 0.1667, 0.1667, 0.3684], ["N", 0.3333, 0.5, 0.3684], ["N", 0.5, 0.8333, 0.3684], ["N", 0.5, 0.3333, 0.3684], ["N", 0.6667, 0.6667, 0.3684], ["N", 0.8333, 1.0, 0.3684], ["N", 0.6667, 0.1667, 0.3684], ["N", 0.8333, 0.5, 0.3684], ["N", 0.0, 0.8333, 0.3684], ["N", 1.0, 0.3333, 0.3684], ["H", 0.3333, 1.0, 0.3463], ["H", 0.1667, 0.1667, 0.3463], ["H", 0.3333, 0.5, 0.3463], ["H", 0.5, 0.8333, 0.3463], ["H", 0.6667, 0.6667, 0.3463], ["H", 0.6667, 0.1667, 0.3463], ["H", 0.8333, 0.5, 0.3463], ["H", 0.0, 0.8333, 0.3463], ["H", 1.0, 0.3333, 0.3463], ["Ga", 0.0004, 0.4991, 0.0074], ["Ga", 0.1617, 0.8254, 0.0009], ["Ga", 0.9982, 0.9981, 0.9992], ["Ga", 0.1609, 0.3263, 0.9999], ["Ga", 0.3371, 0.6628, 0.9953], ["Ga", 0.3321, 0.1645, 0.008], ["Ga", 0.5024, 0.5057, 0.9981], ["Ga", 0.6678, 0.8377, 0.9972], ["Ga", 0.4934, 0.9925, 0.0006], ["Ga", 0.6656, 0.3268, 0.0023], ["Ga", 0.83, 0.6636, 0.9971], ["Ga", 0.8321, 0.1641, 0.9998], ["N", 0.1718, 0.6627, 0.014], ["N", 0.3274, 0.9948, 0.0149], ["N", 0.1643, 0.1629, 0.0149], ["N", 0.3308, 0.4955, 0.0122], ["N", 0.4965, 0.8272, 0.0132], ["N", 0.4994, 0.3354, 0.0138], ["N", 0.6676, 0.6689, 0.0127], ["N", 0.8343, 0.0001, 0.0138], ["N", 0.6631, 0.1589, 0.0147], ["N", 0.8321, 0.499, 0.0141], ["N", 0.9957, 0.8291, 0.0133], ["N", 0.9976, 0.3306, 0.0147], ["Ga", 0.17, 0.6676, 0.0567], ["Ga", 0.3331, 0.9979, 0.0573], ["Ga", 0.1643, 0.1658, 0.0572], ["Ga", 0.3335, 0.5005, 0.0549], ["Ga", 0.4999, 0.8315, 0.0553], ["Ga", 0.5012, 0.336, 0.0569], ["Ga", 0.6673, 0.668, 0.0551], ["Ga", 0.8327, 0.9991, 0.0557], ["Ga", 0.6665, 0.1648, 0.0564], ["Ga", 0.8324, 0.5012, 0.0569], ["Ga", 0.9987, 0.8327, 0.0555], ["Ga", 0.9994, 0.3313, 0.0571], ["N", 0.0, 0.5, 0.07], ["N", 0.1667, 0.8333, 0.07], ["N", 0.0, 0.0, 0.07], ["N", 0.1667, 0.3333, 0.07], ["N", 0.3333, 0.6667, 0.07], ["N", 0.3333, 0.1667, 0.07], ["N", 0.5, 0.5, 0.07], ["N", 0.6667, 0.8333, 0.07], ["N", 0.5, 0.0, 0.07], ["N", 0.6667, 0.3333, 0.07], ["N", 0.8333, 0.6667, 0.07], ["N", 0.8333, 0.1667, 0.07], ["Ga", 0.0, 0.5, 0.1124], ["Ga", 0.1667, 0.8333, 0.1124], ["Ga", 0.0, 0.0, 0.1124], ["Ga", 0.1667, 0.3333, 0.1124], ["Ga", 0.3333, 0.6667, 0.1124], ["Ga", 0.3333, 0.1667, 0.1124], ["Ga", 0.5, 0.5, 0.1124], ["Ga", 0.6667, 0.8333, 0.1124], ["Ga", 0.5, 0.0, 0.1124], ["Ga", 0.6667, 0.3333, 0.1124], ["Ga", 0.8333, 0.6667, 0.1124], ["Ga", 0.8333, 0.1667, 0.1124], ["N", 0.1667, 0.6667, 0.1262], ["N", 0.3333, 1.0, 0.1262], ["N", 0.1667, 0.1667, 0.1262], ["N", 0.3333, 0.5, 0.1262], ["N", 0.5, 0.8333, 0.1262], ["N", 0.5, 0.3333, 0.1262], ["N", 0.6667, 0.6667, 0.1262], ["N", 0.8333, 1.0, 0.1262], ["N", 0.6667, 0.1667, 0.1262], ["N", 0.8333, 0.5, 0.1262], ["N", 0.0, 0.8333, 0.1262], ["N", 1.0, 0.3333, 0.1262], ["Ga", 0.1667, 0.6667, 0.1686], ["Ga", 0.3333, 1.0, 0.1686], ["Ga", 0.1667, 0.1667, 0.1686], ["Ga", 0.3333, 0.5, 0.1686], ["Ga", 0.5, 0.8333, 0.1686], ["Ga", 0.5, 0.3333, 0.1686], ["Ga", 0.6667, 0.6667, 0.1686], ["Ga", 0.8333, 1.0, 0.1686], ["Ga", 0.6667, 0.1667, 0.1686], ["Ga", 0.8333, 0.5, 0.1686], ["Ga", 0.0, 0.8333, 0.1686], ["Ga", 1.0, 0.3333, 0.1686], ["N", 0.0, 0.5, 0.1824], ["N", 0.1667, 0.8333, 0.1824], ["N", 0.0, 0.0, 0.1824], ["N", 0.1667, 0.3333, 0.1824], ["N", 0.3333, 0.6667, 0.1824], ["N", 0.3333, 0.1667, 0.1824], ["N", 0.5, 0.5, 0.1824], ["N", 0.6667, 0.8333, 0.1824], ["N", 0.5, 0.0, 0.1824], ["N", 0.6667, 0.3333, 0.1824], ["N", 0.8333, 0.6667, 0.1824], ["N", 0.8333, 0.1667, 0.1824], ["Ga", 0.0, 0.5, 0.2247], ["Ga", 0.1667, 0.8333, 0.2247], ["Ga", 0.0, 0.0, 0.2247], ["Ga", 0.1667, 0.3333, 0.2247], ["Ga", 0.3333, 0.6667, 0.2247], ["Ga", 0.3333, 0.1667, 0.2247], ["Ga", 0.5, 0.5, 0.2247], ["Ga", 0.6667, 0.8333, 0.2247], ["Ga", 0.5, 0.0, 0.2247], ["Ga", 0.6667, 0.3333, 0.2247], ["Ga", 0.8333, 0.6667, 0.2247], ["Ga", 0.8333, 0.1667, 0.2247], ["N", 0.1667, 0.6667, 0.2386], ["N", 0.3333, 1.0, 0.2386], ["N", 0.1667, 0.1667, 0.2386], ["N", 0.3333, 0.5, 0.2386], ["N", 0.5, 0.8333, 0.2386], ["N", 0.5, 0.3333, 0.2386], ["N", 0.6667, 0.6667, 0.2386], ["N", 0.8333, 1.0, 0.2386], ["N", 0.6667, 0.1667, 0.2386], ["N", 0.8333, 0.5, 0.2386], ["N", 0.0, 0.8333, 0.2386], ["N", 1.0, 0.3333, 0.2386], ["H", 0.3333, 1.0, 0.2607], ["H", 0.1667, 0.1667, 0.2607], ["H", 0.3333, 0.5, 0.2607], ["H", 0.5, 0.8333, 0.2607], ["H", 0.6667, 0.6667, 0.2607], ["H", 0.6667, 0.1667, 0.2607], ["H", 0.8333, 0.5, 0.2607], ["H", 0.0, 0.8333, 0.2607], ["H", 1.0, 0.3333, 0.2607], ["O", 0.8, 0.7522, 0.8512], ["Tb", 0.7519, 0.3081, 0.8647], ["Tb", 0.3856, 0.1272, 0.8939], ["O", 0.4796, 0.9691, 0.6511], ["Tb", 0.6444, 0.4518, 0.9342], ["O", 0.2183, 0.9539, 0.9145], ["O", 0.4898, 0.9732, 0.9044], ["Tb", 0.1741, 0.481, 0.8723], ["O", 0.625, 0.8407, 0.6433], ["O", 0.7415, 0.0582, 0.7609], ["O", 0.6941, 0.8499, 0.7201], ["O", 0.2409, 0.4104, 0.7041], ["Si", 0.8197, 0.742, 0.885], ["Tb", 0.1802, 0.2026, 0.681], ["Tb", 0.0854, 0.9355, 0.7415], ["O", 0.1037, 0.455, 0.8231], ["O", 0.0619, 0.0773, 0.806], ["Tb", 0.5958, 0.7429, 0.8335], ["O", 0.9435, 0.7012, 0.8925], ["O", 0.1859, 0.3493, 0.6467], ["O", 0.9631, 0.4909, 0.8701], ["O", 0.8375, 0.1792, 0.9604], ["Tb", 0.9119, 0.8558, 0.808], ["Tb", 0.2996, 0.4222, 0.9334], ["O", 0.7612, 0.1028, 0.8999], ["O", 0.4458, 0.8026, 0.8128], ["O", 0.6023, 0.0706, 0.8541], ["Tb", 0.3342, 0.3633, 0.7402], ["O", 0.0085, 0.4974, 0.6508], ["O", 0.8879, 0.7653, 0.6669], ["O", 0.6106, 0.2346, 0.7008], ["Tb", 0.9571, 0.1343, 0.9298], ["O", 0.6954, 0.6538, 0.7956], ["O", 0.3398, 0.0528, 0.8044], ["O", 0.8587, 0.8725, 0.9065], ["Tb", 0.6681, 0.7244, 0.6783], ["O", 0.6009, 0.8392, 0.8786], ["O", 0.2227, 0.6746, 0.7707], ["O", 0.6954, 0.3583, 0.6471], ["O", 0.1874, 0.6779, 0.7049], ["Si", 0.0502, 0.661, 0.8746], ["O", 0.6327, 0.3947, 0.8463], ["O", 0.7514, 0.4772, 0.7565], ["O", 0.63, 0.2756, 0.9047], ["O", 0.9055, 0.44, 0.7109], ["O", 0.1261, 0.8197, 0.6464], ["Tb", 0.5817, 0.7307, 0.9237], ["Si", 0.0475, 0.8944, 0.662], ["O", 0.8958, 0.9053, 0.7623], ["Tb", 0.2163, 0.5308, 0.6721], ["O", 0.2097, 0.3357, 0.7803], ["Tb", 0.6738, 0.4494, 0.8002], ["Tb", 0.3023, 0.5509, 0.7945], ["O", 0.4331, 0.5914, 0.7549], ["O", 0.5234, 0.955, 0.7256], ["O", 0.8238, 0.6464, 0.9575], ["Tb", 0.2691, 0.2262, 0.8148], ["Tb", 0.9868, 0.6333, 0.6872], ["O", 0.6716, 0.6108, 0.8981], ["Tb", 0.7443, 0.2788, 0.7405], ["Si", 0.9507, 0.3945, 0.807], ["O", 0.5449, 0.5422, 0.6476], ["Tb", 0.0106, 0.8383, 0.9364], ["O", 0.4568, 0.7369, 0.6857], ["Tb", 0.6452, 0.0378, 0.8066], ["Si", 0.6892, 0.9918, 0.728], ["O", 0.512, 0.5221, 0.9578], ["Tb", 0.8108, 0.2791, 0.6733], ["Tb", 0.6464, 0.1372, 0.9387], ["O", 0.1087, 0.3146, 0.9022], ["O", 0.3548, 0.1937, 0.6506], ["Tb", 0.405, 0.0606, 0.6995], ["O", 0.7532, 0.9312, 0.8159], ["O", 0.8549, 0.1597, 0.6455], ["O", 0.7905, 0.1312, 0.7095], ["O", 0.9042, 0.5129, 0.8053], ["O", 0.4193, 0.3255, 0.9145], ["O", 0.6691, 0.8652, 0.9585], ["Tb", 0.3722, 0.7262, 0.7316], ["O", 0.0632, 0.802, 0.7821], ["O", 0.006, 0.0033, 0.9597], ["Tb", 0.3041, 0.8189, 0.9319], ["O", 0.1371, 0.9625, 0.6917], ["O", 0.4621, 0.9866, 0.962], ["O", 0.3278, 0.2184, 0.8592], ["O", 0.042, 0.0204, 0.6455], ["Tb", 0.9922, 0.5934, 0.7577], ["Tb", 0.9869, 0.1509, 0.7684], ["O", 0.3443, 0.6531, 0.9548], ["O", 0.4351, 0.2907, 0.7785], ["O", 0.1417, 0.7839, 0.9628], ["O", 0.1126, 0.7577, 0.8464], ["O", 0.8278, 0.2549, 0.8226], ["O", 0.3359, 0.0437, 0.7473], ["O", 0.1324, 0.292, 0.9616], ["O", 0.9413, 0.7188, 0.7271], ["O", 0.1781, 0.6712, 0.8946], ["O", 0.6193, 0.5564, 0.7071], ["Si", 0.4764, 0.8208, 0.6556], ["O", 0.3374, 0.6992, 0.6395], ["Tb", 0.2382, 0.8207, 0.8075], ["Tb", 0.5446, 0.3774, 0.676], ["Tb", 0.4781, 0.4349, 0.8704], ["O", 0.3849, 0.5583, 0.8951], ["O", 0.1121, 0.1483, 0.7328], ["O", 0.9526, 0.3558, 0.7722], ["Tb", 0.7277, 0.6838, 0.7468], ["Si", 0.6165, 0.992, 0.8825], ["O", 0.4003, 0.5022, 0.8327], ["Si", 0.4242, 0.1363, 0.7752], ["O", 0.6562, 0.3117, 0.9636], ["O", 0.5868, 0.1773, 0.778], ["O", 0.3705, 0.2432, 0.7054]]}, "structure_after_r2scan": {"lattice_angstrom": [[9.567, 5.524, 0.0], [-9.567, 5.524, 0.0], [0.0, 0.0, 46.225]], "sites_fractional": [["Ga", 0.0024, 0.499, 0.6099], ["Ga", 0.1668, 0.8321, 0.6065], ["Ga", 0.004, 0.0081, 0.6056], ["Ga", 0.1677, 0.3346, 0.6077], ["Ga", 0.3328, 0.6684, 0.6006], ["Ga", 0.336, 0.1728, 0.6106], ["Ga", 0.5035, 0.5049, 0.609], ["Ga", 0.6664, 0.8397, 0.604], ["Ga", 0.499, 0.0021, 0.6088], ["Ga", 0.669, 0.3365, 0.6079], ["Ga", 0.8353, 0.6705, 0.6018], ["Ga", 0.8375, 0.167, 0.6071], ["N", 0.1614, 0.6655, 0.5922], ["N", 0.3336, 0.0029, 0.595], ["N", 0.1719, 0.1711, 0.593], ["N", 0.3373, 0.5012, 0.5926], ["N", 0.5008, 0.8408, 0.591], ["N", 0.5027, 0.3376, 0.5941], ["N", 0.669, 0.6717, 0.5928], ["N", 0.836, 0.0003, 0.5919], ["N", 0.6658, 0.1667, 0.5942], ["N", 0.8382, 0.5041, 0.5938], ["N", 0.0017, 0.8376, 0.5925], ["N", 0.0026, 0.3371, 0.593], ["Ga", 0.1639, 0.6658, 0.5504], ["Ga", 0.3343, 0.0016, 0.552], ["Ga", 0.1687, 0.1682, 0.5512], ["Ga", 0.3337, 0.4982, 0.5508], ["Ga", 0.5006, 0.8359, 0.5496], ["Ga", 0.4998, 0.3334, 0.552], ["Ga", 0.6654, 0.6664, 0.5503], ["Ga", 0.8343, 0.0008, 0.5503], ["Ga", 0.6661, 0.166, 0.5517], ["Ga", 0.8343, 0.4989, 0.551], ["Ga", 0.0011, 0.835, 0.5502], ["Ga", 0.0009, 0.3343, 0.5513], ["N", 0.0, 0.5, 0.537], ["N", 0.1667, 0.8333, 0.537], ["N", 0.0, 0.0, 0.537], ["N", 0.1667, 0.3333, 0.537], ["N", 0.3333, 0.6667, 0.537], ["N", 0.3333, 0.1667, 0.537], ["N", 0.5, 0.5, 0.537], ["N", 0.6667, 0.8333, 0.537], ["N", 0.5, 0.0, 0.537], ["N", 0.6667, 0.3333, 0.537], ["N", 0.8333, 0.6667, 0.537], ["N", 0.8333, 0.1667, 0.537], ["Ga", 0.0, 0.5, 0.4946], ["Ga", 0.1667, 0.8333, 0.4946], ["Ga", 0.0, 0.0, 0.4946], ["Ga", 0.1667, 0.3333, 0.4946], ["Ga", 0.3333, 0.6667, 0.4946], ["Ga", 0.3333, 0.1667, 0.4946], ["Ga", 0.5, 0.5, 0.4946], ["Ga", 0.6667, 0.8333, 0.4946], ["Ga", 0.5, 0.0, 0.4946], ["Ga", 0.6667, 0.3333, 0.4946], ["Ga", 0.8333, 0.6667, 0.4946], ["Ga", 0.8333, 0.1667, 0.4946], ["N", 0.1667, 0.6667, 0.4808], ["N", 0.3333, 1.0, 0.4808], ["N", 0.1667, 0.1667, 0.4808], ["N", 0.3333, 0.5, 0.4808], ["N", 0.5, 0.8333, 0.4808], ["N", 0.5, 0.3333, 0.4808], ["N", 0.6667, 0.6667, 0.4808], ["N", 0.8333, 1.0, 0.4808], ["N", 0.6667, 0.1667, 0.4808], ["N", 0.8333, 0.5, 0.4808], ["N", 0.0, 0.8333, 0.4808], ["N", 1.0, 0.3333, 0.4808], ["Ga", 0.1667, 0.6667, 0.4384], ["Ga", 0.3333, 1.0, 0.4384], ["Ga", 0.1667, 0.1667, 0.4384], ["Ga", 0.3333, 0.5, 0.4384], ["Ga", 0.5, 0.8333, 0.4384], ["Ga", 0.5, 0.3333, 0.4384], ["Ga", 0.6667, 0.6667, 0.4384], ["Ga", 0.8333, 1.0, 0.4384], ["Ga", 0.6667, 0.1667, 0.4384], ["Ga", 0.8333, 0.5, 0.4384], ["Ga", 0.0, 0.8333, 0.4384], ["Ga", 1.0, 0.3333, 0.4384], ["N", 0.0, 0.5, 0.4246], ["N", 0.1667, 0.8333, 0.4246], ["N", 0.0, 0.0, 0.4246], ["N", 0.1667, 0.3333, 0.4246], ["N", 0.3333, 0.6667, 0.4246], ["N", 0.3333, 0.1667, 0.4246], ["N", 0.5, 0.5, 0.4246], ["N", 0.6667, 0.8333, 0.4246], ["N", 0.5, 0.0, 0.4246], ["N", 0.6667, 0.3333, 0.4246], ["N", 0.8333, 0.6667, 0.4246], ["N", 0.8333, 0.1667, 0.4246], ["Ga", 0.0, 0.5, 0.3822], ["Ga", 0.1667, 0.8333, 0.3822], ["Ga", 0.0, 0.0, 0.3822], ["Ga", 0.1667, 0.3333, 0.3822], ["Ga", 0.3333, 0.6667, 0.3822], ["Ga", 0.3333, 0.1667, 0.3822], ["Ga", 0.5, 0.5, 0.3822], ["Ga", 0.6667, 0.8333, 0.3822], ["Ga", 0.5, 0.0, 0.3822], ["Ga", 0.6667, 0.3333, 0.3822], ["Ga", 0.8333, 0.6667, 0.3822], ["Ga", 0.8333, 0.1667, 0.3822], ["N", 0.1667, 0.6667, 0.3684], ["N", 0.3333, 1.0, 0.3684], ["N", 0.1667, 0.1667, 0.3684], ["N", 0.3333, 0.5, 0.3684], ["N", 0.5, 0.8333, 0.3684], ["N", 0.5, 0.3333, 0.3684], ["N", 0.6667, 0.6667, 0.3684], ["N", 0.8333, 1.0, 0.3684], ["N", 0.6667, 0.1667, 0.3684], ["N", 0.8333, 0.5, 0.3684], ["N", 0.0, 0.8333, 0.3684], ["N", 1.0, 0.3333, 0.3684], ["H", 0.3333, 1.0, 0.3463], ["H", 0.1667, 0.1667, 0.3463], ["H", 0.3333, 0.5, 0.3463], ["H", 0.5, 0.8333, 0.3463], ["H", 0.6667, 0.6667, 0.3463], ["H", 0.6667, 0.1667, 0.3463], ["H", 0.8333, 0.5, 0.3463], ["H", 0.0, 0.8333, 0.3463], ["H", 1.0, 0.3333, 0.3463], ["Ga", 0.0005, 0.5001, 0.0068], ["Ga", 0.162, 0.8248, 0.0007], ["Ga", 0.9983, 0.9982, 0.9989], ["Ga", 0.1622, 0.3274, 0.0002], ["Ga", 0.3343, 0.6612, 0.9965], ["Ga", 0.3323, 0.1649, 0.0075], ["Ga", 0.5035, 0.5066, 0.9986], ["Ga", 0.6663, 0.8386, 0.9967], ["Ga", 0.4921, 0.9916, 0.0005], ["Ga", 0.6655, 0.3254, 0.0024], ["Ga", 0.8298, 0.6636, 0.9973], ["Ga", 0.8339, 0.1654, 0.9998], ["N", 0.1708, 0.6628, 0.0147], ["N", 0.327, 0.9952, 0.0149], ["N", 0.1642, 0.1626, 0.0148], ["N", 0.3318, 0.4952, 0.0129], ["N", 0.4958, 0.827, 0.0134], ["N", 0.4999, 0.3352, 0.0139], ["N", 0.6685, 0.6711, 0.0128], ["N", 0.8344, 0.0001, 0.0136], ["N", 0.6633, 0.1574, 0.0147], ["N", 0.8317, 0.4984, 0.0142], ["N", 0.9963, 0.8294, 0.0132], ["N", 0.9987, 0.3322, 0.0148], ["Ga", 0.1696, 0.6675, 0.0568], ["Ga", 0.3329, 0.9979, 0.0571], ["Ga", 0.1643, 0.1657, 0.057], ["Ga", 0.3336, 0.5004, 0.0551], ["Ga", 0.4999, 0.8316, 0.0552], ["Ga", 0.5011, 0.3359, 0.0567], ["Ga", 0.6675, 0.6687, 0.055], ["Ga", 0.8326, 0.9989, 0.0554], ["Ga", 0.6664, 0.1644, 0.0563], ["Ga", 0.8325, 0.5012, 0.0567], ["Ga", 0.9987, 0.8328, 0.0553], ["Ga", 0.9995, 0.3317, 0.0569], ["N", 0.0, 0.5, 0.07], ["N", 0.1667, 0.8333, 0.07], ["N", 0.0, 0.0, 0.07], ["N", 0.1667, 0.3333, 0.07], ["N", 0.3333, 0.6667, 0.07], ["N", 0.3333, 0.1667, 0.07], ["N", 0.5, 0.5, 0.07], ["N", 0.6667, 0.8333, 0.07], ["N", 0.5, 0.0, 0.07], ["N", 0.6667, 0.3333, 0.07], ["N", 0.8333, 0.6667, 0.07], ["N", 0.8333, 0.1667, 0.07], ["Ga", 0.0, 0.5, 0.1124], ["Ga", 0.1667, 0.8333, 0.1124], ["Ga", 0.0, 0.0, 0.1124], ["Ga", 0.1667, 0.3333, 0.1124], ["Ga", 0.3333, 0.6667, 0.1124], ["Ga", 0.3333, 0.1667, 0.1124], ["Ga", 0.5, 0.5, 0.1124], ["Ga", 0.6667, 0.8333, 0.1124], ["Ga", 0.5, 0.0, 0.1124], ["Ga", 0.6667, 0.3333, 0.1124], ["Ga", 0.8333, 0.6667, 0.1124], ["Ga", 0.8333, 0.1667, 0.1124], ["N", 0.1667, 0.6667, 0.1262], ["N", 0.3333, 1.0, 0.1262], ["N", 0.1667, 0.1667, 0.1262], ["N", 0.3333, 0.5, 0.1262], ["N", 0.5, 0.8333, 0.1262], ["N", 0.5, 0.3333, 0.1262], ["N", 0.6667, 0.6667, 0.1262], ["N", 0.8333, 1.0, 0.1262], ["N", 0.6667, 0.1667, 0.1262], ["N", 0.8333, 0.5, 0.1262], ["N", 0.0, 0.8333, 0.1262], ["N", 1.0, 0.3333, 0.1262], ["Ga", 0.1667, 0.6667, 0.1686], ["Ga", 0.3333, 1.0, 0.1686], ["Ga", 0.1667, 0.1667, 0.1686], ["Ga", 0.3333, 0.5, 0.1686], ["Ga", 0.5, 0.8333, 0.1686], ["Ga", 0.5, 0.3333, 0.1686], ["Ga", 0.6667, 0.6667, 0.1686], ["Ga", 0.8333, 1.0, 0.1686], ["Ga", 0.6667, 0.1667, 0.1686], ["Ga", 0.8333, 0.5, 0.1686], ["Ga", 0.0, 0.8333, 0.1686], ["Ga", 1.0, 0.3333, 0.1686], ["N", 0.0, 0.5, 0.1824], ["N", 0.1667, 0.8333, 0.1824], ["N", 0.0, 0.0, 0.1824], ["N", 0.1667, 0.3333, 0.1824], ["N", 0.3333, 0.6667, 0.1824], ["N", 0.3333, 0.1667, 0.1824], ["N", 0.5, 0.5, 0.1824], ["N", 0.6667, 0.8333, 0.1824], ["N", 0.5, 0.0, 0.1824], ["N", 0.6667, 0.3333, 0.1824], ["N", 0.8333, 0.6667, 0.1824], ["N", 0.8333, 0.1667, 0.1824], ["Ga", 0.0, 0.5, 0.2247], ["Ga", 0.1667, 0.8333, 0.2247], ["Ga", 0.0, 0.0, 0.2247], ["Ga", 0.1667, 0.3333, 0.2247], ["Ga", 0.3333, 0.6667, 0.2247], ["Ga", 0.3333, 0.1667, 0.2247], ["Ga", 0.5, 0.5, 0.2247], ["Ga", 0.6667, 0.8333, 0.2247], ["Ga", 0.5, 0.0, 0.2247], ["Ga", 0.6667, 0.3333, 0.2247], ["Ga", 0.8333, 0.6667, 0.2247], ["Ga", 0.8333, 0.1667, 0.2247], ["N", 0.1667, 0.6667, 0.2386], ["N", 0.3333, 1.0, 0.2386], ["N", 0.1667, 0.1667, 0.2386], ["N", 0.3333, 0.5, 0.2386], ["N", 0.5, 0.8333, 0.2386], ["N", 0.5, 0.3333, 0.2386], ["N", 0.6667, 0.6667, 0.2386], ["N", 0.8333, 1.0, 0.2386], ["N", 0.6667, 0.1667, 0.2386], ["N", 0.8333, 0.5, 0.2386], ["N", 0.0, 0.8333, 0.2386], ["N", 1.0, 0.3333, 0.2386], ["H", 0.3333, 1.0, 0.2607], ["H", 0.1667, 0.1667, 0.2607], ["H", 0.3333, 0.5, 0.2607], ["H", 0.5, 0.8333, 0.2607], ["H", 0.6667, 0.6667, 0.2607], ["H", 0.6667, 0.1667, 0.2607], ["H", 0.8333, 0.5, 0.2607], ["H", 0.0, 0.8333, 0.2607], ["H", 1.0, 0.3333, 0.2607], ["O", 0.8067, 0.7448, 0.8512], ["Tb", 0.7571, 0.3043, 0.8653], ["Tb", 0.39, 0.1261, 0.8957], ["O", 0.4789, 0.9622, 0.6513], ["Tb", 0.644, 0.4463, 0.935], ["O", 0.2216, 0.9495, 0.9157], ["O", 0.4974, 0.9621, 0.9048], ["Tb", 0.1939, 0.488, 0.8709], ["O", 0.624, 0.8336, 0.643], ["O", 0.7455, 0.051, 0.7601], ["O", 0.6917, 0.8375, 0.7207], ["O", 0.2463, 0.4025, 0.704], ["Si", 0.8243, 0.7301, 0.8846], ["Tb", 0.1792, 0.1929, 0.6808], ["Tb", 0.0876, 0.9254, 0.7409], ["O", 0.1079, 0.453, 0.8228], ["O", 0.0681, 0.0568, 0.8067], ["Tb", 0.606, 0.7378, 0.8317], ["O", 0.9531, 0.6993, 0.8927], ["O", 0.1828, 0.3421, 0.6467], ["O", 0.9706, 0.4891, 0.8697], ["O", 0.8459, 0.1854, 0.9607], ["Tb", 0.9228, 0.8348, 0.8082], ["Tb", 0.3081, 0.4349, 0.9347], ["O", 0.7679, 0.0996, 0.8999], ["O", 0.4567, 0.8011, 0.8117], ["O", 0.6078, 0.068, 0.8541], ["Tb", 0.3315, 0.3462, 0.7409], ["O", 0.0085, 0.4911, 0.6502], ["O", 0.8852, 0.7532, 0.6637], ["O", 0.6121, 0.2252, 0.7005], ["Tb", 0.9699, 0.1457, 0.93], ["O", 0.6948, 0.6383, 0.7964], ["O", 0.348, 0.0423, 0.8045], ["O", 0.8493, 0.8546, 0.9069], ["Tb", 0.669, 0.7157, 0.6782], ["O", 0.6143, 0.8402, 0.8763], ["O", 0.2295, 0.6626, 0.7706], ["O", 0.6933, 0.3501, 0.6467], ["O", 0.1893, 0.674, 0.7061], ["Si", 0.0558, 0.6587, 0.8731], ["O", 0.6338, 0.3866, 0.8468], ["O", 0.756, 0.467, 0.7557], ["O", 0.6315, 0.2686, 0.9056], ["O", 0.9137, 0.4318, 0.7101], ["O", 0.1294, 0.8165, 0.6458], ["Tb", 0.6055, 0.7411, 0.9208], ["Si", 0.0449, 0.8862, 0.6608], ["O", 0.8979, 0.89, 0.7628], ["Tb", 0.2151, 0.5231, 0.6725], ["O", 0.2106, 0.3189, 0.7823], ["Tb", 0.6764, 0.4331, 0.7997], ["Tb", 0.3053, 0.5369, 0.7948], ["O", 0.4378, 0.5764, 0.7552], ["O", 0.5253, 0.9458, 0.7256], ["O", 0.8237, 0.6445, 0.9579], ["Tb", 0.2727, 0.2089, 0.8157], ["Tb", 0.9893, 0.6282, 0.6868], ["O", 0.6778, 0.598, 0.8973], ["Tb", 0.7514, 0.269, 0.7402], ["Si", 0.955, 0.39, 0.8068], ["O", 0.5431, 0.5346, 0.6475], ["Tb", 0.013, 0.8354, 0.9366], ["O", 0.4571, 0.7296, 0.6855], ["Tb", 0.6489, 0.0305, 0.8066], ["Si", 0.6908, 0.982, 0.7276], ["O", 0.517, 0.5231, 0.9589], ["Tb", 0.8102, 0.2715, 0.6728], ["Tb", 0.6484, 0.1277, 0.9392], ["O", 0.1219, 0.3255, 0.9025], ["O", 0.3517, 0.189, 0.65], ["Tb", 0.4074, 0.0475, 0.6996], ["O", 0.7648, 0.9268, 0.8137], ["O", 0.8518, 0.1497, 0.6446], ["O", 0.7891, 0.1173, 0.7079], ["O", 0.9097, 0.5091, 0.8045], ["O", 0.4213, 0.3252, 0.9158], ["O", 0.6632, 0.8702, 0.9582], ["Tb", 0.379, 0.7151, 0.7321], ["O", 0.0724, 0.7915, 0.7804], ["O", 0.0065, 0.0022, 0.9595], ["Tb", 0.3059, 0.8104, 0.9319], ["O", 0.1287, 0.95, 0.6911], ["O", 0.4569, 0.9839, 0.9622], ["O", 0.3293, 0.2118, 0.8608], ["O", 0.0395, 0.0137, 0.6451], ["Tb", 0.0001, 0.5837, 0.7562], ["Tb", 0.9846, 0.1316, 0.7709], ["O", 0.3299, 0.6427, 0.9568], ["O", 0.4382, 0.2793, 0.7787], ["O", 0.1393, 0.7749, 0.9631], ["O", 0.1047, 0.7541, 0.8445], ["O", 0.8317, 0.2515, 0.8227], ["O", 0.3406, 0.0343, 0.7475], ["O", 0.1372, 0.2928, 0.962], ["O", 0.9386, 0.7079, 0.7263], ["O", 0.1909, 0.6777, 0.8917], ["O", 0.6193, 0.5459, 0.7067], ["Si", 0.4763, 0.8136, 0.6556], ["O", 0.3366, 0.6923, 0.6396], ["Tb", 0.2447, 0.8096, 0.807], ["Tb", 0.5422, 0.3671, 0.6761], ["Tb", 0.4814, 0.4303, 0.8709], ["O", 0.4017, 0.5705, 0.8965], ["O", 0.112, 0.1391, 0.734], ["O", 0.9572, 0.3473, 0.7724], ["Tb", 0.7267, 0.6702, 0.7472], ["Si", 0.624, 0.989, 0.882], ["O", 0.3922, 0.4999, 0.836], ["Si", 0.4296, 0.1265, 0.7752], ["O", 0.6545, 0.3033, 0.9641], ["O", 0.5931, 0.1713, 0.7778], ["O", 0.3677, 0.2263, 0.7053]]}, "definitions": "The barrier for holes is the channel's valence edge less the insulator's, and that for electrons is the insulator's conduction edge less the channel's. By our own rule, the glass's valence edge passes over one filled level for every 20 anions, which in oxides usually puts it 0.2 to 0.7 eV under the highest, and with nitrogen can put it further. Its conduction edge passes over up to as many empty levels that are spread over fewer than ten atoms.", "run_times": ["r²SCAN and HSE06 on the channel's crystal in our DFT code (4 atoms): 11 s on 16 vCPUs (Intel Xeon).", "melt, quench and vibrations of the glass with PET-MAD, 6 runs (104 atoms): 1,886 to 2,023 s each on 4 vCPUs (AMD EPYC).", "r²SCAN relaxation of the glass in our DFT code, 6 runs (104 atoms): 145 to 637 s each on 16 vCPUs (AMD EPYC, Intel Xeon).", "levels of the glass in our DFT code, once with HSE06 and twice with dielectric-dependent PBE0, 6 runs (104 atoms): 287 to 531 s each on 16 vCPUs (Intel Xeon).", "melt and quench of the insulator on the channel with PET-MAD, 10 runs (281 atoms): 754 to 1,422 s each on 16 vCPUs (AMD EPYC, Intel Xeon).", "r²SCAN relaxation of the stack in our DFT code, 10 runs (371 atoms): 387 to 1,198 s each on 16 vCPUs (Intel Xeon)."]}